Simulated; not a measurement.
{"material": "amorphous Y₀.₆Dy₀.₄O₁.₅ on 4H-SiC", "family": "amorphous insulators on GaN and silicon carbide", "design": {"channel": "4H-SiC", "host": "Y", "guest": "Dy", "share": 0.4, "nitrogen": 0}, "what": "one periodic stack of amorphous Y₀.₆Dy₀.₄O₁.₅ and 4H-SiC(0001), with two interfaces", "formula": "Dy15Y23C120H24O69Si120", "method": "Quenched from the melt with the learned potential PET-MAD, and partly relaxed in r²SCAN (our DFT code) with the channel's inner planes held. The barriers use this stack's line-up, HSE06 edges for the channel, and dielectric-dependent PBE0 edges for the vibrating glass. The channel is two mirrored halves, whose backs are capped with hydrogen and face each other across a gap.", "check_against_measurements": {"summary": "Barriers for holes were compared with 18 photoemission values from three groups, mostly of simple oxides on GaN. A change of insulator within one group's values was 0.63 eV off, against 1.03 eV for predicting no change, but among the metal oxides alone it was hardly better than predicting no change. Barriers for electrons failed the same check (1.6 eV off, no better than no change), and oxynitrides, the interface's own dipole and the other properties are unchecked.", "properties": {"barrier for holes": {"bar": "missed, with an error in a change of 0.63 eV, where 0.5 was allowed and predicting no change gives 1.03", "least_change_taken_as_resolved": "0.65 eV"}}, "failed": {"barrier for electrons": "an error in a change of 1.63 eV, against a bar of 0.50 and 1.60 for predicting no change"}}, "known_limit": "Against 12 measured cases on GaN and SiC, ten of this method's conduction edges were within about 0.8 eV, as often high as low. MgO's was about 3 eV too low, and that of an oxide of Al and Ti 1.5 eV too high. So a change in the barrier for electrons between insulators was no better than predicting none. Where our DFT code holds a lanthanide's 4f shell in the core, it uses pslibrary's PAW files with an added f projector. That projector was set by agreement with VASP, so a repeat in VASP isn't wholly independent.", "caveats": ["The learned potential treated Dy as Y. DFT has Dy with its 4f shell in the core, so the edges leave out any 4f levels.", "By our own rule, a cell is partly crystallised if its cations' strongest Bragg peak is over half a perfect crystal's. Glassy ones have 0.15 to 0.4 of it, and some lie between.", "The hybrid's gaps of these glasses can miss those of real films by about 2 eV either way. Silica's is 9.9 eV against a measured 8.9 (Afanas'ev and Stesmans, 2000), and MgO's barriers on GaN are 2.3 eV for holes and 0.1 for electrons, against a measured 1.2 and 2.8 (Supardan and colleagues, 2019)."], "caution": "Some of these results are doubtful; see the notes after them.", "quench_ps": 13.8, "partly_crystallised": false, "strongest_bragg_peak_of_the_cations": 0.443, "barriers_ev": {"electrons": -0.4, "holes": 2.761}, "r2scan_gap_at_one_k_point_ev": 2.366, "largest_force_left_ev_angstrom": 0.044, "structure_from_learned_potential": {"lattice_angstrom": [[9.228, 5.328, 0.0], [-9.228, 5.328, 0.0], [0.0, 0.0, 45.159]], "sites_fractional": [["Si", 0.003, 0.509, 0.6071], ["Si", 0.1717, 0.8425, 0.6079], ["Si", 0.0028, 0.0067, 0.606], ["Si", 0.1661, 0.3358, 0.6065], ["Si", 0.3364, 0.6713, 0.6101], ["Si", 0.337, 0.1748, 0.606], ["Si", 0.502, 0.5031, 0.6079], ["Si", 0.6694, 0.8365, 0.6074], ["Si", 0.5057, 0.0066, 0.6073], ["Si", 0.6722, 0.3366, 0.6065], ["Si", 0.8326, 0.6713, 0.6072], ["Si", 0.8359, 0.1714, 0.6061], ["C", 0.1719, 0.6742, 0.5944], ["C", 0.337, 0.0061, 0.5934], ["C", 0.1691, 0.1713, 0.5921], ["C", 0.3354, 0.5046, 0.5943], ["C", 0.5015, 0.8359, 0.5942], ["C", 0.5052, 0.3391, 0.5931], ["C", 0.6666, 0.6693, 0.5931], ["C", 0.8345, 0.0034, 0.5927], ["C", 0.67, 0.1706, 0.5923], ["C", 0.8357, 0.5057, 0.593], ["C", 0.0024, 0.8373, 0.5936], ["C", 0.0014, 0.3399, 0.593], ["Si", 0.1681, 0.6681, 0.5518], ["Si", 0.3337, 0.0007, 0.5513], ["Si", 0.167, 0.1674, 0.5508], ["Si", 0.3339, 0.5014, 0.5518], ["Si", 0.4998, 0.8332, 0.5518], ["Si", 0.501, 0.3346, 0.5512], ["Si", 0.6663, 0.6668, 0.5513], ["Si", 0.8331, 0.0003, 0.551], ["Si", 0.667, 0.1671, 0.5509], ["Si", 0.8336, 0.5009, 0.5512], ["Si", 0.0005, 0.8337, 0.5514], ["Si", 0.0001, 0.3346, 0.5512], ["C", 0.1667, 0.5, 0.5373], ["C", 0.3333, 0.8333, 0.5373], ["C", 0.1667, 1.0, 0.5373], ["C", 0.3333, 0.3333, 0.5373], ["C", 0.5, 0.6667, 0.5373], ["C", 0.5, 0.1667, 0.5373], ["C", 0.6667, 0.5, 0.5373], ["C", 0.8333, 0.8333, 0.5373], ["C", 0.6667, 1.0, 0.5373], ["C", 0.8333, 0.3333, 0.5373], ["C", 0.0, 0.6667, 0.5373], ["C", 0.0, 0.1667, 0.5373], ["Si", 0.1667, 0.5, 0.4953], ["Si", 0.3333, 0.8333, 0.4953], ["Si", 0.1667, 1.0, 0.4953], ["Si", 0.3333, 0.3333, 0.4953], ["Si", 0.5, 0.6667, 0.4953], ["Si", 0.5, 0.1667, 0.4953], ["Si", 0.6667, 0.5, 0.4953], ["Si", 0.8333, 0.8333, 0.4953], ["Si", 0.6667, 1.0, 0.4953], ["Si", 0.8333, 0.3333, 0.4953], ["Si", 0.0, 0.6667, 0.4953], ["Si", 0.0, 0.1667, 0.4953], ["C", 0.1667, 0.6667, 0.4814], ["C", 0.3333, 0.0, 0.4814], ["C", 0.1667, 0.1667, 0.4814], ["C", 0.3333, 0.5, 0.4814], ["C", 0.5, 0.8333, 0.4814], ["C", 0.5, 0.3333, 0.4814], ["C", 0.6667, 0.6667, 0.4814], ["C", 0.8333, 0.0, 0.4814], ["C", 0.6667, 0.1667, 0.4814], ["C", 0.8333, 0.5, 0.4814], ["C", 0.0, 0.8333, 0.4814], ["C", 0.0, 0.3333, 0.4814], ["Si", 0.1667, 0.6667, 0.4396], ["Si", 0.3333, 0.0, 0.4396], ["Si", 0.1667, 0.1667, 0.4396], ["Si", 0.3333, 0.5, 0.4396], ["Si", 0.5, 0.8333, 0.4396], ["Si", 0.5, 0.3333, 0.4396], ["Si", 0.6667, 0.6667, 0.4396], ["Si", 0.8333, 0.0, 0.4396], ["Si", 0.6667, 0.1667, 0.4396], ["Si", 0.8333, 0.5, 0.4396], ["Si", 0.0, 0.8333, 0.4396], ["Si", 0.0, 0.3333, 0.4396], ["C", 1.0, 0.5, 0.4257], ["C", 0.1667, 0.8333, 0.4257], ["C", 0.0, 0.0, 0.4257], ["C", 0.1667, 0.3333, 0.4257], ["C", 0.3333, 0.6667, 0.4257], ["C", 0.3333, 0.1667, 0.4257], ["C", 0.5, 0.5, 0.4257], ["C", 0.6667, 0.8333, 0.4257], ["C", 0.5, 1.0, 0.4257], ["C", 0.6667, 0.3333, 0.4257], ["C", 0.8333, 0.6667, 0.4257], ["C", 0.8333, 0.1667, 0.4257], ["Si", 1.0, 0.5, 0.3838], ["Si", 0.1667, 0.8333, 0.3838], ["Si", 0.0, 0.0, 0.3838], ["Si", 0.1667, 0.3333, 0.3838], ["Si", 0.3333, 0.6667, 0.3838], ["Si", 0.3333, 0.1667, 0.3838], ["Si", 0.5, 0.5, 0.3838], ["Si", 0.6667, 0.8333, 0.3838], ["Si", 0.5, 1.0, 0.3838], ["Si", 0.6667, 0.3333, 0.3838], ["Si", 0.8333, 0.6667, 0.3838], ["Si", 0.8333, 0.1667, 0.3838], ["C", 0.1667, 0.6667, 0.3698], ["C", 0.3333, 0.0, 0.3698], ["C", 0.1667, 0.1667, 0.3698], ["C", 0.3333, 0.5, 0.3698], ["C", 0.5, 0.8333, 0.3698], ["C", 0.5, 0.3333, 0.3698], ["C", 0.6667, 0.6667, 0.3698], ["C", 0.8333, 0.0, 0.3698], ["C", 0.6667, 0.1667, 0.3698], ["C", 0.8333, 0.5, 0.3698], ["C", 0.0, 0.8333, 0.3698], ["C", 0.0, 0.3333, 0.3698], ["H", 0.1667, 0.6667, 0.3462], ["H", 0.3333, 0.0, 0.3462], ["H", 0.1667, 0.1667, 0.3462], ["H", 0.3333, 0.5, 0.3462], ["H", 0.5, 0.8333, 0.3462], ["H", 0.5, 0.3333, 0.3462], ["H", 0.6667, 0.6667, 0.3462], ["H", 0.8333, 0.0, 0.3462], ["H", 0.6667, 0.1667, 0.3462], ["H", 0.8333, 0.5, 0.3462], ["H", 0.0, 0.8333, 0.3462], ["H", 0.0, 0.3333, 0.3462], ["Si", 0.0028, 0.5068, 0.9993], ["Si", 0.169, 0.8367, 0.999], ["Si", 0.9952, 0.9996, 0.9988], ["Si", 0.1661, 0.3379, 0.0006], ["Si", 0.3351, 0.6675, 0.0002], ["Si", 0.33, 0.169, 0.997], ["Si", 0.5026, 0.4995, 0.9999], ["Si", 0.6643, 0.8435, 0.0013], ["Si", 0.4953, 0.9998, 0.0011], ["Si", 0.6654, 0.3282, 0.9981], ["Si", 0.8298, 0.6651, 0.9992], ["Si", 0.8391, 0.1733, 0.0012], ["C", 0.1689, 0.6705, 0.0136], ["C", 0.3308, 0.0042, 0.0134], ["C", 0.1637, 0.1672, 0.0127], ["C", 0.336, 0.5015, 0.014], ["C", 0.4962, 0.8345, 0.0151], ["C", 0.4999, 0.3313, 0.0128], ["C", 0.6668, 0.6719, 0.0131], ["C", 0.8347, 0.0045, 0.0146], ["C", 0.667, 0.1655, 0.0138], ["C", 0.8312, 0.4993, 0.0127], ["C", 0.9986, 0.8329, 0.0125], ["C", 0.0018, 0.3404, 0.0146], ["Si", 0.1671, 0.6674, 0.0555], ["Si", 0.3325, 0.001, 0.0554], ["Si", 0.1663, 0.1665, 0.055], ["Si", 0.3339, 0.5002, 0.0557], ["Si", 0.4991, 0.8333, 0.0563], ["Si", 0.4997, 0.3323, 0.055], ["Si", 0.6668, 0.6675, 0.0554], ["Si", 0.834, 0.0009, 0.0561], ["Si", 0.6667, 0.1667, 0.0557], ["Si", 0.8327, 0.4997, 0.0551], ["Si", 0.9998, 0.8332, 0.0551], ["Si", 0.0004, 0.3348, 0.056], ["C", 0.1667, 0.5, 0.0696], ["C", 0.3333, 0.8333, 0.0696], ["C", 0.1667, 1.0, 0.0696], ["C", 0.3333, 0.3333, 0.0696], ["C", 0.5, 0.6667, 0.0696], ["C", 0.5, 0.1667, 0.0696], ["C", 0.6667, 0.5, 0.0696], ["C", 0.8333, 0.8333, 0.0696], ["C", 0.6667, 1.0, 0.0696], ["C", 0.8333, 0.3333, 0.0696], ["C", 0.0, 0.6667, 0.0696], ["C", 0.0, 0.1667, 0.0696], ["Si", 0.1667, 0.5, 0.1115], ["Si", 0.3333, 0.8333, 0.1115], ["Si", 0.1667, 1.0, 0.1115], ["Si", 0.3333, 0.3333, 0.1115], ["Si", 0.5, 0.6667, 0.1115], ["Si", 0.5, 0.1667, 0.1115], ["Si", 0.6667, 0.5, 0.1115], ["Si", 0.8333, 0.8333, 0.1115], ["Si", 0.6667, 1.0, 0.1115], ["Si", 0.8333, 0.3333, 0.1115], ["Si", 0.0, 0.6667, 0.1115], ["Si", 0.0, 0.1667, 0.1115], ["C", 0.1667, 0.6667, 0.1255], ["C", 0.3333, 0.0, 0.1255], ["C", 0.1667, 0.1667, 0.1255], ["C", 0.3333, 0.5, 0.1255], ["C", 0.5, 0.8333, 0.1255], ["C", 0.5, 0.3333, 0.1255], ["C", 0.6667, 0.6667, 0.1255], ["C", 0.8333, 0.0, 0.1255], ["C", 0.6667, 0.1667, 0.1255], ["C", 0.8333, 0.5, 0.1255], ["C", 0.0, 0.8333, 0.1255], ["C", 0.0, 0.3333, 0.1255], ["Si", 0.1667, 0.6667, 0.1673], ["Si", 0.3333, 0.0, 0.1673], ["Si", 0.1667, 0.1667, 0.1673], ["Si", 0.3333, 0.5, 0.1673], ["Si", 0.5, 0.8333, 0.1673], ["Si", 0.5, 0.3333, 0.1673], ["Si", 0.6667, 0.6667, 0.1673], ["Si", 0.8333, 0.0, 0.1673], ["Si", 0.6667, 0.1667, 0.1673], ["Si", 0.8333, 0.5, 0.1673], ["Si", 0.0, 0.8333, 0.1673], ["Si", 0.0, 0.3333, 0.1673], ["C", 1.0, 0.5, 0.1811], ["C", 0.1667, 0.8333, 0.1811], ["C", 0.0, 0.0, 0.1811], ["C", 0.1667, 0.3333, 0.1811], ["C", 0.3333, 0.6667, 0.1811], ["C", 0.3333, 0.1667, 0.1811], ["C", 0.5, 0.5, 0.1811], ["C", 0.6667, 0.8333, 0.1811], ["C", 0.5, 1.0, 0.1811], ["C", 0.6667, 0.3333, 0.1811], ["C", 0.8333, 0.6667, 0.1811], ["C", 0.8333, 0.1667, 0.1811], ["Si", 1.0, 0.5, 0.223], ["Si", 0.1667, 0.8333, 0.223], ["Si", 0.0, 0.0, 0.223], ["Si", 0.1667, 0.3333, 0.223], ["Si", 0.3333, 0.6667, 0.223], ["Si", 0.3333, 0.1667, 0.223], ["Si", 0.5, 0.5, 0.223], ["Si", 0.6667, 0.8333, 0.223], ["Si", 0.5, 1.0, 0.223], ["Si", 0.6667, 0.3333, 0.223], ["Si", 0.8333, 0.6667, 0.223], ["Si", 0.8333, 0.1667, 0.223], ["C", 0.1667, 0.6667, 0.237], ["C", 0.3333, 0.0, 0.237], ["C", 0.1667, 0.1667, 0.237], ["C", 0.3333, 0.5, 0.237], ["C", 0.5, 0.8333, 0.237], ["C", 0.5, 0.3333, 0.237], ["C", 0.6667, 0.6667, 0.237], ["C", 0.8333, 0.0, 0.237], ["C", 0.6667, 0.1667, 0.237], ["C", 0.8333, 0.5, 0.237], ["C", 0.0, 0.8333, 0.237], ["C", 0.0, 0.3333, 0.237], ["H", 0.1667, 0.6667, 0.2607], ["H", 0.3333, 0.0, 0.2607], ["H", 0.1667, 0.1667, 0.2607], ["H", 0.3333, 0.5, 0.2607], ["H", 0.5, 0.8333, 0.2607], ["H", 0.5, 0.3333, 0.2607], ["H", 0.6667, 0.6667, 0.2607], ["H", 0.8333, 0.0, 0.2607], ["H", 0.6667, 0.1667, 0.2607], ["H", 0.8333, 0.5, 0.2607], ["H", 0.0, 0.8333, 0.2607], ["H", 0.0, 0.3333, 0.2607], ["Dy", 0.8898, 0.0897, 0.8015], ["Y", 0.6639, 0.672, 0.6779], ["O", 0.9904, 0.5581, 0.7591], ["O", 0.1775, 0.8545, 0.6452], ["O", 0.6641, 0.8864, 0.9044], ["Dy", 0.8639, 0.3439, 0.6733], ["O", 0.367, 0.4635, 0.8491], ["O", 0.1753, 0.8359, 0.9624], ["O", 0.316, 0.1675, 0.9606], ["Y", 0.9939, 0.6932, 0.6743], ["O", 0.8604, 0.489, 0.9098], ["O", 0.2084, 0.8624, 0.7716], ["O", 0.1625, 0.8078, 0.708], ["Y", 0.4188, 0.8709, 0.8058], ["Y", 0.2672, 0.4668, 0.8038], ["O", 0.8257, 0.6749, 0.6435], ["O", 0.6788, 0.8477, 0.7041], ["O", 0.8209, 0.167, 0.7059], ["O", 0.9248, 0.0438, 0.7533], ["O", 0.8112, 0.7068, 0.752], ["O", 0.9798, 0.6457, 0.8493], ["O", 0.5025, 0.4999, 0.6449], ["O", 0.6812, 0.3321, 0.6429], ["Y", 0.385, 0.3643, 0.7453], ["O", 0.9734, 0.8722, 0.8062], ["O", 0.8556, 0.1883, 0.9647], ["O", 0.012, 0.5208, 0.9628], ["O", 0.0001, 0.5227, 0.6434], ["Y", 0.0104, 0.9058, 0.7417], ["Dy", 0.7502, 0.7884, 0.9348], ["Y", 0.3829, 0.0383, 0.7405], ["Y", 0.3474, 0.8299, 0.9308], ["O", 0.4846, 0.9913, 0.9651], ["Dy", 0.1429, 0.0861, 0.9281], ["O", 0.2418, 0.1258, 0.7567], ["Y", 0.7084, 0.7079, 0.794], ["O", 0.23, 0.6498, 0.8084], ["O", 0.158, 0.3301, 0.6423], ["Dy", 0.6744, 0.9745, 0.7415], ["O", 0.7454, 0.2001, 0.8337], ["Dy", 0.8484, 0.4017, 0.8653], ["O", 0.1824, 0.7999, 0.8997], ["Dy", 0.7771, 0.4965, 0.7432], ["O", 0.2642, 0.9097, 0.8341], ["O", 0.9586, 0.8836, 0.6939], ["Dy", 0.5511, 0.4311, 0.8355], ["O", 0.8204, 0.6568, 0.9622], ["Dy", 0.5208, 0.6816, 0.874], ["O", 0.1341, 0.2266, 0.8115], ["Y", 0.2169, 0.0601, 0.8038], ["Y", 0.1304, 0.2617, 0.8635], ["O", 0.6783, 0.8348, 0.6437], ["O", 0.8211, 0.2142, 0.9001], ["O", 0.4773, 0.4766, 0.7024], ["O", 0.6653, 0.8854, 0.7888], ["Dy", 0.0006, 0.6934, 0.9314], ["Y", 0.2033, 0.6819, 0.8626], ["Y", 0.6695, 0.0652, 0.9365], ["Y", 0.3961, 0.0873, 0.8676], ["O", 0.512, 0.0117, 0.6431], ["O", 0.4274, 0.8557, 0.724], ["Dy", 0.017, 0.2768, 0.7355], ["Y", 0.2688, 0.4599, 0.6773], ["O", 0.7496, 0.4922, 0.8016], ["O", 0.784, 0.4947, 0.6946], ["O", 0.3416, 0.1896, 0.6421], ["O", 0.7013, 0.6871, 0.8447], ["O", 0.3902, 0.101, 0.6938], ["O", 0.0695, 0.4359, 0.8608], ["Y", 0.1739, 0.0651, 0.6754], ["O", 0.6643, 0.3098, 0.962], ["O", 0.8381, 0.1741, 0.6425], ["O", 0.2017, 0.0979, 0.8767], ["O", 0.9453, 0.8507, 0.9079], ["O", 0.5105, 0.495, 0.9638], ["O", 0.5781, 0.5831, 0.9106], ["Y", 0.0273, 0.6821, 0.8007], ["O", 0.5339, 0.0399, 0.7727], ["Y", 0.8372, 0.0106, 0.6735], ["O", 0.3299, 0.6434, 0.9013], ["Dy", 0.9387, 0.8413, 0.8589], ["O", 0.5599, 0.3006, 0.7477], ["O", 0.6622, 0.8733, 0.9657], ["Y", 0.9923, 0.3509, 0.9325], ["O", 0.9058, 0.0414, 0.8515], ["O", 0.4822, 0.5059, 0.7887], ["O", 0.1635, 0.3516, 0.9647], ["O", 0.1549, 0.292, 0.9114], ["Dy", 0.7058, 0.0358, 0.8676], ["Y", 0.3481, 0.4971, 0.9354], ["O", 0.0895, 0.4789, 0.7018], ["Y", 0.198, 0.6602, 0.7381], ["O", 0.3355, 0.6727, 0.6475], ["Dy", 0.6679, 0.2514, 0.793], ["O", 0.0068, 0.0185, 0.6419], ["O", 0.9773, 0.9874, 0.9624], ["O", 0.5908, 0.3339, 0.8758], ["O", 0.3418, 0.6661, 0.9636], ["O", 0.2305, 0.4543, 0.7548], ["O", 0.1699, 0.2404, 0.7032], ["Dy", 0.6353, 0.4165, 0.9244], ["O", 0.4999, 0.0292, 0.9023], ["Y", 0.3724, 0.8767, 0.6757], ["Y", 0.5222, 0.3191, 0.6738], ["O", 0.4905, 0.8466, 0.8492], ["O", 0.4479, 0.2033, 0.8201], ["O", 0.8465, 0.2305, 0.772]]}, "structure_after_r2scan": {"lattice_angstrom": [[9.228, 5.328, 0.0], [-9.228, 5.328, 0.0], [0.0, 0.0, 45.159]], "sites_fractional": [["Si", 0.0004, 0.5035, 0.6067], ["Si", 0.1684, 0.8367, 0.6078], ["Si", 0.0003, 0.0019, 0.6061], ["Si", 0.1625, 0.3308, 0.6065], ["Si", 0.3334, 0.6653, 0.6096], ["Si", 0.3332, 0.1692, 0.6061], ["Si", 0.4988, 0.4977, 0.6079], ["Si", 0.666, 0.8303, 0.6072], ["Si", 0.5031, 0.0019, 0.6074], ["Si", 0.6704, 0.3316, 0.6063], ["Si", 0.8298, 0.6658, 0.6069], ["Si", 0.8327, 0.1652, 0.6057], ["C", 0.1693, 0.6695, 0.5943], ["C", 0.3343, 0.0015, 0.5936], ["C", 0.1666, 0.1672, 0.5922], ["C", 0.3326, 0.4994, 0.5943], ["C", 0.4991, 0.8317, 0.5942], ["C", 0.5024, 0.3339, 0.5934], ["C", 0.6639, 0.6642, 0.5931], ["C", 0.8321, 0.9981, 0.5927], ["C", 0.6673, 0.1656, 0.5922], ["C", 0.8335, 0.5013, 0.5928], ["C", 0.9999, 0.833, 0.5938], ["C", 0.9986, 0.335, 0.5929], ["Si", 0.1676, 0.6674, 0.5517], ["Si", 0.3333, 1.0, 0.5514], ["Si", 0.1666, 0.1667, 0.5508], ["Si", 0.3335, 0.5004, 0.5518], ["Si", 0.4995, 0.8326, 0.5518], ["Si", 0.5006, 0.3337, 0.5513], ["Si", 0.6658, 0.6659, 0.5513], ["Si", 0.8328, 0.9994, 0.551], ["Si", 0.6666, 0.1662, 0.5509], ["Si", 0.8332, 0.5001, 0.5511], ["Si", 0.0001, 0.8331, 0.5514], ["Si", 0.9996, 0.3338, 0.5511], ["C", 0.1667, 0.5, 0.5373], ["C", 0.3333, 0.8333, 0.5373], ["C", 0.1667, 1.0, 0.5373], ["C", 0.3333, 0.3333, 0.5373], ["C", 0.5, 0.6667, 0.5373], ["C", 0.5, 0.1667, 0.5373], ["C", 0.6667, 0.5, 0.5373], ["C", 0.8333, 0.8333, 0.5373], ["C", 0.6667, 1.0, 0.5373], ["C", 0.8333, 0.3333, 0.5373], ["C", 0.0, 0.6667, 0.5373], ["C", 0.0, 0.1667, 0.5373], ["Si", 0.1667, 0.5, 0.4953], ["Si", 0.3333, 0.8333, 0.4953], ["Si", 0.1667, 1.0, 0.4953], ["Si", 0.3333, 0.3333, 0.4953], ["Si", 0.5, 0.6667, 0.4953], ["Si", 0.5, 0.1667, 0.4953], ["Si", 0.6667, 0.5, 0.4953], ["Si", 0.8333, 0.8333, 0.4953], ["Si", 0.6667, 1.0, 0.4953], ["Si", 0.8333, 0.3333, 0.4953], ["Si", 0.0, 0.6667, 0.4953], ["Si", 0.0, 0.1667, 0.4953], ["C", 0.1667, 0.6667, 0.4814], ["C", 0.3333, 0.0, 0.4814], ["C", 0.1667, 0.1667, 0.4814], ["C", 0.3333, 0.5, 0.4814], ["C", 0.5, 0.8333, 0.4814], ["C", 0.5, 0.3333, 0.4814], ["C", 0.6667, 0.6667, 0.4814], ["C", 0.8333, 0.0, 0.4814], ["C", 0.6667, 0.1667, 0.4814], ["C", 0.8333, 0.5, 0.4814], ["C", 0.0, 0.8333, 0.4814], ["C", 0.0, 0.3333, 0.4814], ["Si", 0.1667, 0.6667, 0.4396], ["Si", 0.3333, 0.0, 0.4396], ["Si", 0.1667, 0.1667, 0.4396], ["Si", 0.3333, 0.5, 0.4396], ["Si", 0.5, 0.8333, 0.4396], ["Si", 0.5, 0.3333, 0.4396], ["Si", 0.6667, 0.6667, 0.4396], ["Si", 0.8333, 0.0, 0.4396], ["Si", 0.6667, 0.1667, 0.4396], ["Si", 0.8333, 0.5, 0.4396], ["Si", 0.0, 0.8333, 0.4396], ["Si", 0.0, 0.3333, 0.4396], ["C", 1.0, 0.5, 0.4257], ["C", 0.1667, 0.8333, 0.4257], ["C", 0.0, 0.0, 0.4257], ["C", 0.1667, 0.3333, 0.4257], ["C", 0.3333, 0.6667, 0.4257], ["C", 0.3333, 0.1667, 0.4257], ["C", 0.5, 0.5, 0.4257], ["C", 0.6667, 0.8333, 0.4257], ["C", 0.5, 1.0, 0.4257], ["C", 0.6667, 0.3333, 0.4257], ["C", 0.8333, 0.6667, 0.4257], ["C", 0.8333, 0.1667, 0.4257], ["Si", 1.0, 0.5, 0.3838], ["Si", 0.1667, 0.8333, 0.3838], ["Si", 0.0, 0.0, 0.3838], ["Si", 0.1667, 0.3333, 0.3838], ["Si", 0.3333, 0.6667, 0.3838], ["Si", 0.3333, 0.1667, 0.3838], ["Si", 0.5, 0.5, 0.3838], ["Si", 0.6667, 0.8333, 0.3838], ["Si", 0.5, 1.0, 0.3838], ["Si", 0.6667, 0.3333, 0.3838], ["Si", 0.8333, 0.6667, 0.3838], ["Si", 0.8333, 0.1667, 0.3838], ["C", 0.1667, 0.6667, 0.3698], ["C", 0.3333, 0.0, 0.3698], ["C", 0.1667, 0.1667, 0.3698], ["C", 0.3333, 0.5, 0.3698], ["C", 0.5, 0.8333, 0.3698], ["C", 0.5, 0.3333, 0.3698], ["C", 0.6667, 0.6667, 0.3698], ["C", 0.8333, 0.0, 0.3698], ["C", 0.6667, 0.1667, 0.3698], ["C", 0.8333, 0.5, 0.3698], ["C", 0.0, 0.8333, 0.3698], ["C", 0.0, 0.3333, 0.3698], ["H", 0.1667, 0.6667, 0.3462], ["H", 0.3333, 0.0, 0.3462], ["H", 0.1667, 0.1667, 0.3462], ["H", 0.3333, 0.5, 0.3462], ["H", 0.5, 0.8333, 0.3462], ["H", 0.5, 0.3333, 0.3462], ["H", 0.6667, 0.6667, 0.3462], ["H", 0.8333, 0.0, 0.3462], ["H", 0.6667, 0.1667, 0.3462], ["H", 0.8333, 0.5, 0.3462], ["H", 0.0, 0.8333, 0.3462], ["H", 0.0, 0.3333, 0.3462], ["Si", 0.001, 0.5007, 0.9992], ["Si", 0.167, 0.8338, 0.9982], ["Si", 0.9961, 0.9978, 0.9991], ["Si", 0.1626, 0.3327, 0.0012], ["Si", 0.3345, 0.6632, 0.9998], ["Si", 0.3328, 0.1702, 0.9971], ["Si", 0.5046, 0.5018, 0.0005], ["Si", 0.6662, 0.8368, 0.0015], ["Si", 0.4965, 0.9965, 0.0], ["Si", 0.6656, 0.3289, 0.9988], ["Si", 0.8333, 0.6641, 0.0007], ["Si", 0.8341, 0.1677, 0.0012], ["C", 0.1682, 0.6677, 0.0128], ["C", 0.3317, 0.0021, 0.0122], ["C", 0.1651, 0.1654, 0.0128], ["C", 0.3343, 0.4979, 0.014], ["C", 0.4975, 0.8314, 0.0144], ["C", 0.5002, 0.3324, 0.0129], ["C", 0.6689, 0.6694, 0.0141], ["C", 0.8339, 0.0013, 0.0144], ["C", 0.6646, 0.1634, 0.0137], ["C", 0.8326, 0.4971, 0.0134], ["C", 0.0006, 0.8326, 0.0131], ["C", 0.9984, 0.3349, 0.0146], ["Si", 0.1669, 0.667, 0.0552], ["Si", 0.3327, 0.0006, 0.0549], ["Si", 0.1667, 0.1661, 0.0551], ["Si", 0.3336, 0.4996, 0.0557], ["Si", 0.4992, 0.8328, 0.0559], ["Si", 0.4995, 0.3325, 0.0551], ["Si", 0.6671, 0.6672, 0.0559], ["Si", 0.8337, 0.0004, 0.056], ["Si", 0.6661, 0.166, 0.0556], ["Si", 0.8331, 0.499, 0.0554], ["Si", 0.0005, 0.8333, 0.0553], ["Si", 0.9994, 0.3338, 0.056], ["C", 0.1667, 0.5, 0.0696], ["C", 0.3333, 0.8333, 0.0696], ["C", 0.1667, 1.0, 0.0696], ["C", 0.3333, 0.3333, 0.0696], ["C", 0.5, 0.6667, 0.0696], ["C", 0.5, 0.1667, 0.0696], ["C", 0.6667, 0.5, 0.0696], ["C", 0.8333, 0.8333, 0.0696], ["C", 0.6667, 1.0, 0.0696], ["C", 0.8333, 0.3333, 0.0696], ["C", 0.0, 0.6667, 0.0696], ["C", 0.0, 0.1667, 0.0696], ["Si", 0.1667, 0.5, 0.1115], ["Si", 0.3333, 0.8333, 0.1115], ["Si", 0.1667, 1.0, 0.1115], ["Si", 0.3333, 0.3333, 0.1115], ["Si", 0.5, 0.6667, 0.1115], ["Si", 0.5, 0.1667, 0.1115], ["Si", 0.6667, 0.5, 0.1115], ["Si", 0.8333, 0.8333, 0.1115], ["Si", 0.6667, 1.0, 0.1115], ["Si", 0.8333, 0.3333, 0.1115], ["Si", 0.0, 0.6667, 0.1115], ["Si", 0.0, 0.1667, 0.1115], ["C", 0.1667, 0.6667, 0.1255], ["C", 0.3333, 0.0, 0.1255], ["C", 0.1667, 0.1667, 0.1255], ["C", 0.3333, 0.5, 0.1255], ["C", 0.5, 0.8333, 0.1255], ["C", 0.5, 0.3333, 0.1255], ["C", 0.6667, 0.6667, 0.1255], ["C", 0.8333, 0.0, 0.1255], ["C", 0.6667, 0.1667, 0.1255], ["C", 0.8333, 0.5, 0.1255], ["C", 0.0, 0.8333, 0.1255], ["C", 0.0, 0.3333, 0.1255], ["Si", 0.1667, 0.6667, 0.1673], ["Si", 0.3333, 0.0, 0.1673], ["Si", 0.1667, 0.1667, 0.1673], ["Si", 0.3333, 0.5, 0.1673], ["Si", 0.5, 0.8333, 0.1673], ["Si", 0.5, 0.3333, 0.1673], ["Si", 0.6667, 0.6667, 0.1673], ["Si", 0.8333, 0.0, 0.1673], ["Si", 0.6667, 0.1667, 0.1673], ["Si", 0.8333, 0.5, 0.1673], ["Si", 0.0, 0.8333, 0.1673], ["Si", 0.0, 0.3333, 0.1673], ["C", 1.0, 0.5, 0.1811], ["C", 0.1667, 0.8333, 0.1811], ["C", 0.0, 0.0, 0.1811], ["C", 0.1667, 0.3333, 0.1811], ["C", 0.3333, 0.6667, 0.1811], ["C", 0.3333, 0.1667, 0.1811], ["C", 0.5, 0.5, 0.1811], ["C", 0.6667, 0.8333, 0.1811], ["C", 0.5, 1.0, 0.1811], ["C", 0.6667, 0.3333, 0.1811], ["C", 0.8333, 0.6667, 0.1811], ["C", 0.8333, 0.1667, 0.1811], ["Si", 1.0, 0.5, 0.223], ["Si", 0.1667, 0.8333, 0.223], ["Si", 0.0, 0.0, 0.223], ["Si", 0.1667, 0.3333, 0.223], ["Si", 0.3333, 0.6667, 0.223], ["Si", 0.3333, 0.1667, 0.223], ["Si", 0.5, 0.5, 0.223], ["Si", 0.6667, 0.8333, 0.223], ["Si", 0.5, 1.0, 0.223], ["Si", 0.6667, 0.3333, 0.223], ["Si", 0.8333, 0.6667, 0.223], ["Si", 0.8333, 0.1667, 0.223], ["C", 0.1667, 0.6667, 0.237], ["C", 0.3333, 0.0, 0.237], ["C", 0.1667, 0.1667, 0.237], ["C", 0.3333, 0.5, 0.237], ["C", 0.5, 0.8333, 0.237], ["C", 0.5, 0.3333, 0.237], ["C", 0.6667, 0.6667, 0.237], ["C", 0.8333, 0.0, 0.237], ["C", 0.6667, 0.1667, 0.237], ["C", 0.8333, 0.5, 0.237], ["C", 0.0, 0.8333, 0.237], ["C", 0.0, 0.3333, 0.237], ["H", 0.1667, 0.6667, 0.2607], ["H", 0.3333, 0.0, 0.2607], ["H", 0.1667, 0.1667, 0.2607], ["H", 0.3333, 0.5, 0.2607], ["H", 0.5, 0.8333, 0.2607], ["H", 0.5, 0.3333, 0.2607], ["H", 0.6667, 0.6667, 0.2607], ["H", 0.8333, 0.0, 0.2607], ["H", 0.6667, 0.1667, 0.2607], ["H", 0.8333, 0.5, 0.2607], ["H", 0.0, 0.8333, 0.2607], ["H", 0.0, 0.3333, 0.2607], ["Dy", 0.8667, 0.0532, 0.8018], ["Y", 0.66, 0.6551, 0.678], ["O", 0.9736, 0.5149, 0.7581], ["O", 0.1717, 0.844, 0.6454], ["O", 0.6378, 0.8298, 0.9031], ["Dy", 0.8646, 0.3316, 0.6724], ["O", 0.3447, 0.4154, 0.8487], ["O", 0.1671, 0.8313, 0.9608], ["O", 0.3258, 0.1779, 0.9599], ["Y", 0.9856, 0.6773, 0.6737], ["O", 0.8421, 0.4451, 0.9095], ["O", 0.1995, 0.8141, 0.7726], ["O", 0.1459, 0.7895, 0.7096], ["Y", 0.3874, 0.8269, 0.8052], ["Y", 0.2474, 0.4227, 0.8041], ["O", 0.8213, 0.6644, 0.6433], ["O", 0.6706, 0.8288, 0.7037], ["O", 0.8135, 0.15, 0.7051], ["O", 0.913, 0.0178, 0.7524], ["O", 0.7936, 0.6672, 0.7509], ["O", 0.9557, 0.597, 0.849], ["O", 0.4961, 0.4902, 0.6451], ["O", 0.6807, 0.3252, 0.6426], ["Y", 0.362, 0.3226, 0.7433], ["O", 0.9525, 0.8229, 0.8049], ["O", 0.8388, 0.1722, 0.9644], ["O", 0.006, 0.5038, 0.9625], ["O", 0.9976, 0.5142, 0.6432], ["Y", 0.9883, 0.8716, 0.7405], ["Dy", 0.7006, 0.7125, 0.9355], ["Y", 0.3635, 0.9991, 0.74], ["Y", 0.3353, 0.8073, 0.9311], ["O", 0.4888, 0.981, 0.9637], ["Dy", 0.1445, 0.0599, 0.9302], ["O", 0.2178, 0.078, 0.7567], ["Y", 0.6881, 0.6647, 0.7929], ["O", 0.206, 0.6022, 0.8106], ["O", 0.1498, 0.3226, 0.6424], ["Dy", 0.6653, 0.9511, 0.7418], ["O", 0.7374, 0.1539, 0.8314], ["Dy", 0.8317, 0.3565, 0.8645], ["O", 0.17, 0.7747, 0.8992], ["Dy", 0.7592, 0.4564, 0.7427], ["O", 0.2364, 0.8643, 0.8339], ["O", 0.9435, 0.8615, 0.6928], ["Dy", 0.5285, 0.3852, 0.8347], ["O", 0.8322, 0.6585, 0.9643], ["Dy", 0.4923, 0.6331, 0.8732], ["O", 0.1111, 0.1831, 0.8118], ["Y", 0.1907, 0.0161, 0.8039], ["Y", 0.1086, 0.2171, 0.865], ["O", 0.6714, 0.8219, 0.6436], ["O", 0.8116, 0.1694, 0.8989], ["O", 0.4737, 0.4515, 0.7027], ["O", 0.6572, 0.8493, 0.7873], ["Dy", 0.9829, 0.6609, 0.9313], ["Y", 0.181, 0.641, 0.8632], ["Y", 0.6686, 0.018, 0.9358], ["Y", 0.3735, 0.037, 0.8672], ["O", 0.5078, 0.0053, 0.6434], ["O", 0.4116, 0.8244, 0.722], ["Dy", 0.0025, 0.2515, 0.7356], ["Y", 0.27, 0.4457, 0.6767], ["O", 0.7308, 0.4502, 0.8007], ["O", 0.78, 0.4751, 0.6945], ["O", 0.3328, 0.1794, 0.6426], ["O", 0.673, 0.6385, 0.8435], ["O", 0.38, 0.0796, 0.694], ["O", 0.0528, 0.3948, 0.8624], ["Y", 0.166, 0.0457, 0.6754], ["O", 0.6624, 0.3149, 0.963], ["O", 0.8324, 0.1616, 0.642], ["O", 0.1946, 0.0676, 0.8784], ["O", 0.8946, 0.7795, 0.9067], ["O", 0.5192, 0.5146, 0.9642], ["O", 0.5413, 0.5145, 0.9078], ["Y", 0.006, 0.6356, 0.8004], ["O", 0.5127, 0.9958, 0.7724], ["Y", 0.8272, 0.9941, 0.6726], ["O", 0.3067, 0.6043, 0.9019], ["Dy", 0.903, 0.7857, 0.8589], ["O", 0.5407, 0.26, 0.7481], ["O", 0.6664, 0.8495, 0.9652], ["Y", 0.9791, 0.3258, 0.9322], ["O", 0.8829, 0.9903, 0.851], ["O", 0.4626, 0.4624, 0.7888], ["O", 0.1511, 0.3399, 0.9653], ["O", 0.1406, 0.2559, 0.9126], ["Dy", 0.6847, 0.9896, 0.8672], ["Y", 0.3323, 0.4648, 0.9364], ["O", 0.0857, 0.458, 0.701], ["Y", 0.1836, 0.6309, 0.737], ["O", 0.3309, 0.6623, 0.647], ["Dy", 0.644, 0.2079, 0.7925], ["O", 0.0032, 0.0106, 0.6422], ["O", 0.9856, 0.9897, 0.963], ["O", 0.5787, 0.2811, 0.8726], ["O", 0.3395, 0.6534, 0.9633], ["O", 0.2167, 0.4215, 0.7552], ["O", 0.1707, 0.2241, 0.7043], ["Dy", 0.6085, 0.3544, 0.9208], ["O", 0.4942, 0.9953, 0.9018], ["Y", 0.3654, 0.8589, 0.6742], ["Y", 0.5157, 0.2977, 0.6731], ["O", 0.4648, 0.8043, 0.8489], ["O", 0.4248, 0.1545, 0.8192], ["O", 0.8184, 0.1881, 0.77]]}, "definitions": "The barrier for holes is the channel's valence edge less the insulator's, and that for electrons is the insulator's conduction edge less the channel's. By our own rule, the glass's valence edge passes over one filled level for every 20 anions, which in oxides usually puts it 0.2 to 0.7 eV under the highest, and with nitrogen can put it further. Its conduction edge passes over up to as many empty levels that are spread over fewer than ten atoms.", "notes_on_the_results": {"caveats": ["Half or more of this design's stacks partly crystallised, so its mean barriers aren't those of a wholly amorphous insulator."]}, "run_times": ["r²SCAN and HSE06 on the channel's crystal in our DFT code (8 atoms): 8 s on 16 vCPUs (Intel Xeon).", "melt, quench and vibrations of the glass with PET-MAD, 6 runs (100 atoms): 1,323 to 1,391 s each on 4 vCPUs (AMD EPYC, Intel Xeon).", "r²SCAN relaxation of the glass in our DFT code, 6 runs (100 atoms): 88 to 778 s each on 16 vCPUs (AMD EPYC, Intel Xeon).", "levels of the glass in our DFT code, once with HSE06 and twice with dielectric-dependent PBE0, 6 runs (100 atoms): 237 to 447 s each on 16 vCPUs (AMD EPYC, Intel Xeon).", "melt and quench of the insulator on the channel with PET-MAD, 10 runs (275 atoms): 742 to 2,177 s each on 16 vCPUs (AMD EPYC, Intel Xeon).", "r²SCAN relaxation of the stack in our DFT code, 10 runs (371 atoms): 262 to 1,004 s each on 16 vCPUs (AMD EPYC, Intel Xeon)."]}